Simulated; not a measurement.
{"formula": "CuAu4Sn", "space_group": "Pmmm", "property": "Mössbauer parameters", "of": {"nucleus": "197Au"}, "method": {"name": "r²SCAN", "program": "dft", "known_error": "Those of linear gold(I) were 11 to 38% too small, and those of square-planar gold(III) up to 1.9 mm/s off, most of all where the measured one is near zero."}, "notes": ["Spin–orbit coupling is left out, which can move the gradients at and beside Au and Sn. In our tests it moved some heavy elements' by next to nothing, and Bi's in Bi₂Se₃ by over half."], "structure": {"cell": {"a": 3.071, "b": 3.342, "c": 10.455}, "sites": [["Cu", "1a", 0, 0, 0], ["Au", "2q", 0, 0, 0.3068], ["Au", "2t", 0.5, 0.5, 0.1363], ["Sn", "1h", 0.5, 0.5, 0.5]], "relaxed_in": "r²SCAN", "starting_structure": "a calculated one from the Alexandria database"}, "values": {"sites": {"Au1": {"isomer_shift_mm_per_s": null, "quadrupole_splitting_mm_per_s": -0.56, "Vzz_1e21_V_per_m2": -4.99, "asymmetry": 0.59, "Vzz_axis": "along a (towards a neighbouring Au)"}, "Au2": {"isomer_shift_mm_per_s": null, "quadrupole_splitting_mm_per_s": 0.38, "Vzz_1e21_V_per_m2": 3.42, "asymmetry": 0.51, "Vzz_axis": "along b"}}}, "ground_state": {"method": "r²SCAN", "program": "dft", "energy_above_hull_meV_per_atom": 89, "magnetic_order": "none"}, "notes_on_the_results": {"notes": ["The parameters are for atoms at rest. Velocities are for the γ ray of 77.3 keV. The splitting has the sign of eQVzz, for the ground level's tabulated quadrupole moment Q of +547 mb (Stone, IAEA, INDC(NDS)-0833, 2021). A site's number counts its element's sites in the structure's order.", "At Au1 the isomer shift comes out as +0.96 mm/s.", "At Au2 the isomer shift comes out as +0.49 mm/s.", "By Löwdin's projections in the DFT code, Au1's d orbitals hold 9.74 electrons, and dxy + dx²−y² − (dxz + dyz)/2 − dz² is 0.00, with z along the axis of Vzz; Au2's d orbitals hold 9.78 electrons, and dxy + dx²−y² − (dxz + dyz)/2 − dz² is 0.00, with z along the axis of Vzz. These counts move charge from anions to cations, so they compare only between sites with like neighbours, and to about 0.03 electron. A positive imbalance makes Vzz more positive, but uneven p orbitals, which aren't counted, often outweigh it.", "The isomer shift is against a source in Pt, from the density at the nucleus by a straight line that is fitted to the measured shifts of 12 sites. It misses those by nearly a fifth of their range, so the shift isn't given as a value."]}, "run_times": {"this_property": ["r²SCAN single point with electric field gradients (6 atoms, 3,780 k-points): 3.9 min on 4 vCPUs (Intel Xeon).", "r²SCAN single point with electric field gradients on a coarser k-mesh as a check (6 atoms, 1,680 k-points): 1.8 min on 4 vCPUs (Intel Xeon).", "r²SCAN single point (6 atoms, 792 k-points): 29 s on 4 vCPUs (AMD EPYC).", "Together these used 25 vCPU-minutes."]}}